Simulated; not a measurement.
{"formula": "Pr3Au6Sn5", "space_group": "Pmmn", "property": "Mössbauer parameters", "of": {"nucleus": "119Sn"}, "method": {"name": "r²SCAN", "program": "our DFT code", "known_error": "In our tests its isomer shifts missed 27 measured ones by 0.12 mm/s on average, and its splittings were typically a quarter off, and too large for tin(II)."}, "notes": ["The parameters are for atoms at rest. Velocities are for the γ ray of 23.87 keV. The splitting has the sign of eQVzz, for the excited level's tabulated quadrupole moment Q of −132 mb (Stone, IAEA, INDC(NDS)-0833, 2021). A site's number counts its element's sites in the structure's order.", "The isomer shift is against CaSnO₃ or SnO₂, from the density at the nucleus by a straight line that is fitted to the measured shifts of 27 sites. How well it ranks similar crystals hasn't been tested. Any hyperfine field from the 4f moments of Pr is left out.", "Spin–orbit coupling is left out, which can move the gradients at and beside Au and Sn. In our tests it moved some heavy elements' by next to nothing, and Bi's in Bi₂Se₃ by over half.", "The remaining notes are on the crystal's structure and ground state.", "Pr is calculated as trivalent, with its 4f electrons held in the core, so their moment and levels are left out. Its PAW file is pslibrary's, regenerated with an added f projector that was set by agreement with VASP.", "The ground state's values with spin–orbit coupling are our DFT code's without it, plus the changes that VASP finds in r²SCAN, since our DFT code can't add it with our PAW files that hold 4f electrons in the core."], "structure": {"origin_choice": 2, "cell": {"a": 4.575, "b": 13.609, "c": 10.475}, "sites": [["Pr", "2a", 0.25, 0.25, 0.2441], ["Pr", "4e", 0.25, 0.5691, 0.2456], ["Au", "2b", 0.25, 0.75, 0.0358], ["Au", "2b", 0.25, 0.75, 0.4522], ["Au", "4e", 0.25, 0.1033, 0.979], ["Au", "4e", 0.25, 0.5831, 0.6217], ["Sn", "2a", 0.25, 0.25, 0.7825], ["Sn", "4e", 0.25, 0.1116, 0.5225], ["Sn", "4e", 0.25, 0.5869, 0.8767]], "relaxed_in": "r²SCAN", "starting_structure": "a calculated one from the Materials Project"}, "values": {"sites": {"Sn1": {"isomer_shift_mm_per_s": 2.16, "quadrupole_splitting_mm_per_s": -1.35, "Vzz_1e21_V_per_m2": 15.5, "asymmetry": 0.55, "Vzz_axis": "along c"}, "Sn2": {"isomer_shift_mm_per_s": 1.97, "quadrupole_splitting_mm_per_s": -1.39, "Vzz_1e21_V_per_m2": 15.3, "asymmetry": 0.77, "Vzz_axis": "at 70° to its shortest bond (to Au)"}, "Sn3": {"isomer_shift_mm_per_s": 1.69, "quadrupole_splitting_mm_per_s": -0.41, "Vzz_1e21_V_per_m2": 4.87, "asymmetry": 0.3, "Vzz_axis": "towards a neighbouring Au"}}, "mean_isomer_shift_mm_per_s": 1.9}, "ground_state": {"method": "r²SCAN", "program": "our DFT code", "energy_above_hull_meV_per_atom": 0, "magnetic_order_without_4f_moments": "none"}, "notes_on_the_results": {"notes": ["By Löwdin's projections, Sn1's valence shell holds 1.53 s and 2.86 p electrons, of which the p orbital along the axis of Vzz holds 0.85 electrons, and the two across it 1.01 each on average; Sn2's valence shell holds 1.53 s and 2.99 p electrons, of which the p orbital along the axis of Vzz holds 0.85 electrons, and the two across it 1.07 each on average; Sn3's valence shell holds 1.46 s and 3.19 p electrons, of which the p orbital along the axis of Vzz holds 1.02 electrons, and the two across it 1.09 each on average. These counts move charge from anions to cations, so they compare only between sites with like neighbours, and to about 0.03 electron. In our tests such counts followed large changes of a gradient, but not always those of about 10%. In a few test crystals an s electron was worth about +3.6 mm/s of shift, and a p electron −0.4."]}, "run_times": {"this_property": ["Our DFT code, r²SCAN single point with electric field gradients, 2 runs (28 atoms): 21 s (84 k-points) and 41 s (162 k-points) on 16 vCPUs (AMD EPYC).", "Our DFT code, r²SCAN single point (28 atoms, 144 k-points): 2.1 min on 16 vCPUs (Intel Xeon).", "Together these used 50 vCPU-minutes."]}}